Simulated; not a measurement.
{"property": "binding energies and charge levels of a defect pair", "host": "bixbyite In₂O₃", "formula": "In2O3", "space_group": "Ia-3", "defect": "C on a site of O next to Mo on a site of In", "symbol": "C_O–Mo_In", "method": "The defects' values and the gaps are calculated by DFT, and not measured. The main ones are the hybrid HSE06's, with PBE0's and r²SCAN's beside them where those were obtained. The program is the DFT code, a plane-wave PAW code, at 420 eV, with one mean-value k-point in each supercell. In every functional the cell is held at r²SCAN's lattice, and the host's sites and the distances between them are r²SCAN's. At each charge r²SCAN relaxed many starts in the small cell (sites, bonds made or broken, spins and random moves), and the best of those in the main cell. HSE06 then relaxed the best few at the charges that might be stable, with further starts where a carrier might settle on one atom. PBE0, whose gap is wider, relaxed HSE06's lowest states again. Charged cells have Kumagai and Oba's correction (Phys. Rev. B 89, 195205), by our own code, with the static permittivity. Band edges are the perfect crystal's in the same functional, a hybrid's from a coarse mesh plus r²SCAN's change to a fine one, and they aren't shifted to the measured gap. As a check of the size, r²SCAN's lowest structures were relaxed again in the large cell. There is no spin–orbit coupling, dispersion term or vibrational energy. Each run's spin is collinear and fixed. Open shells with no net spin were tried only on dangling bonds in a covalent crystal, or where some moments had turned over by themselves. Holes on separate anions were mostly tried only with parallel spins, so their net spin is undecided.", "known_error": "Against 60 measured levels of pairs, most of them in Si and none a deep one in an oxide, this method's HSE06 missed by 0.09 eV on average and by at most 0.42, so close levels or spins may be in the wrong order, and 14 of the 60 came out metastable or at or beyond a band's edge. Against 18 measured binding energies HSE06 missed by 0.21 eV on average and by at most 0.74, nearly always binding too strongly. Other functionals' values weren't checked against measurements. Levels in wide-gap oxides and nitrides are probably less sure, since they move with the share of exact exchange. The large cell moved about 95% of r²SCAN's levels and bindings by 0.09 eV or less, though it tends to move a layered host's further. Searching 61 defects again, with three times the random moves, found a lower state in HSE06 for 5 of them, by 0.2 to 0.5 eV, and at 7 of 183 stable charges.", "definitions": "The two parts are nearest neighbours of their kinds of site, except where an atom has left its site and joins them, and an interstitial lies beside its partner or on an atom beside it. A binding energy is the separate parts' energy less the pair's, so it's positive where they attract. At a fixed charge the parts share it in the cheapest way that their counted states allow, which may leave a hole (h⁺) or an electron (e⁻) to the crystal. At a given Fermi level each has its own stable charge, and electrons come and go at that level. A neutral defect is the lowest of its neutral state and its charged ones with their carriers given to the crystal, at the band's edge or self-trapped. Each charge has the lowest sites, shape and spin that were found for it, so a level may join states on unlike sites. Levels are thermodynamic. Stable charges, structures and unlabelled values are HSE06's. A level at or just beyond an edge is of a localised state, and may lie inside the real gap, above all where HSE06's is too narrow. Another functional's values are for the same charges, from its own valence band, and may lie outside its own gap. They're left out where no such state was obtained in it, or its lowest isn't counted. A state isn't counted if a carrier has over 30% of its weight spread on the far half of the atoms, so shallow, hydrogen-like levels are missing, and such a donor or acceptor shows as charged across the gap. Nor is one in which the host breaks down at an extreme charge, by joining its anions with more holes than the parts bring or by further atoms leaving their sites, though most that have a milder charge's shape do count, as do most pairs with v_O at +2. Such states weren't searched in full. A state's energy is its cell's less the perfect cell's, with its electrons exchanged at the valence band's top and no reservoir for its atoms. Its nearest atoms are in Å from its middle. An atom's moment is the spin in its share of the cell, which can be a neighbour's dangling bond's. A small v is a vacancy.", "notes_with_values_in_HSE06_unless_they_name_another_method": ["Some of these results are doubtful; see the notes after them."], "band_gap_eV": {"HSE06": 2.6, "PBE0": 3.3, "r2SCAN": 1.66}, "binding_energies": {"at_fixed_charge": [{"reaction": "C_O(+5) + Mo_In(+3) → C_O–Mo_In(+8)", "doubt": "Undecided, since in HSE06 it would move by +0.4 eV with the rearranged states that aren't counted.", "binding_eV": {"HSE06": -4.45, "PBE0": -4.44}}, {"reaction": "C_O(+4) + Mo_In(+2) → C_O–Mo_In(+6)", "binding_eV": {"HSE06": -2.59, "PBE0": -2.59, "r2SCAN": -2.61, "r2SCAN_in_the_large_cell": -2.51}}, {"reaction": "C_O(+2) + Mo_In(+1) → C_O–Mo_In(+3)", "binding_eV": {"HSE06": 0.62, "PBE0": 0.61, "r2SCAN": 0.98}}, {"reaction": "C_O(+2) + Mo_In(+1) + 2 e⁻ → C_O–Mo_In(+1)", "binding_eV": {"HSE06": 2.01}}], "by_fermi_level_in_HSE06": [{"fermi_level": "the host's own trapped hole's", "reaction": "C_O(+6) + Mo_In(+3) + e⁻ → C_O–Mo_In(+8)", "doubt": "Undecided, since in HSE06 it would move by +0.4 eV with the rearranged states that aren't counted.", "binding_eV": {"HSE06": -5.79}}, {"fermi_level": "mid-gap", "reaction": "C_O(+6) + Mo_In(+3) + 6 e⁻ → C_O–Mo_In(+3)", "binding_eV": {"HSE06": -2.66}}, {"fermi_level": "the conduction band's bottom", "reaction": "C_O(+2) + Mo_In(+1) + 2 e⁻ → C_O–Mo_In(+1)", "binding_eV": {"HSE06": 2.01}}], "between_neutral_defects_in_HSE06": {"binding_eV": {"HSE06": 2.01}, "with_their_carriers_in_the_crystal": ["C_O–Mo_In(+1)", "C_O(+2)", "Mo_In(+1)"]}, "further_apart_in_r2SCAN": {"charge": 1, "about": "Some pairings beyond nearest neighbours, on the nearest pair's kinds of site, each relaxed once at its spin, with no search. A negative energy means that it's bound more strongly.", "pairings": [{"sites_apart_Å": 3.83, "energy_above_the_nearest_pair_eV": {"r2SCAN": 1.84}}, {"sites_apart_Å": 4.03, "energy_above_the_nearest_pair_eV": {"r2SCAN": 2.14}}, {"sites_apart_Å": 4.28, "energy_above_the_nearest_pair_eV": {"r2SCAN": 2.3}}, {"sites_apart_Å": 4.3, "energy_above_the_nearest_pair_eV": {"r2SCAN": 2.52}}, {"sites_apart_Å": 4.31, "energy_above_the_nearest_pair_eV": {"r2SCAN": 1.91}}, {"sites_apart_Å": 4.34, "energy_above_the_nearest_pair_eV": {"r2SCAN": 1.9}}, {"sites_apart_Å": 4.78, "energy_above_the_nearest_pair_eV": {"r2SCAN": 2.13}}, {"sites_apart_Å": 4.98, "energy_above_the_nearest_pair_eV": {"r2SCAN": 2.59}}]}}, "stable_charges_in_HSE06": [8, 6, 3, 1], "charge_transition_levels": [{"transition": "(+8/+6)", "above_valence_band_eV": {"HSE06": 0.49, "PBE0": 0.87}, "below_conduction_band_in_HSE06_eV": 2.11}, {"transition": "(+6/+3)", "above_valence_band_eV": {"HSE06": 1.2, "PBE0": 1.58, "r2SCAN": 0.34, "r2SCAN_in_the_large_cell": 0.43}, "below_conduction_band_in_HSE06_eV": 1.41}, {"transition": "(+3/+1)", "above_valence_band_eV": {"HSE06": 1.91, "PBE0": 2.29, "r2SCAN": 1.03, "r2SCAN_in_the_large_cell": 1.03}, "below_conduction_band_in_HSE06_eV": 0.7}], "levels_of_metastable_charges_between": [{"transition": "(+8/+7)", "above_valence_band_eV": {"HSE06": 0.63}, "below_conduction_band_in_HSE06_eV": 1.97}, {"transition": "(+7/+6)", "above_valence_band_eV": {"HSE06": 0.35, "r2SCAN": -0.23}, "below_conduction_band_in_HSE06_eV": 2.25}, {"transition": "(+6/+5)", "above_valence_band_eV": {"HSE06": 1.56, "r2SCAN": 0.71}, "below_conduction_band_in_HSE06_eV": 1.04}, {"transition": "(+5/+4)", "above_valence_band_eV": {"HSE06": 1.14, "r2SCAN": 0.02}, "below_conduction_band_in_HSE06_eV": 1.47}, {"transition": "(+4/+3)", "above_valence_band_eV": {"HSE06": 0.89, "r2SCAN": 0.3}, "below_conduction_band_in_HSE06_eV": 1.72}, {"transition": "(+3/+2)", "above_valence_band_eV": {"HSE06": 2.04, "r2SCAN": 1.35}, "below_conduction_band_in_HSE06_eV": 0.56}, {"transition": "(+2/+1)", "above_valence_band_eV": {"HSE06": 1.77, "r2SCAN": 0.71}, "below_conduction_band_in_HSE06_eV": 0.84}], "levels_at_or_just_beyond_an_edge_in_HSE06": [{"transition": "(+1/0)", "above_valence_band_eV": {"HSE06": 2.88, "r2SCAN": 2.27}, "below_conduction_band_in_HSE06_eV": -0.28}], "parts_alone": {"C_O": {"stable_charges_in_HSE06": [6, 4, 2], "charge_transition_levels": [{"transition": "(+6/+4)", "above_valence_band_eV": {"HSE06": 1.34, "PBE0": 1.72, "r2SCAN": 0.39, "r2SCAN_in_the_large_cell": 0.41}, "below_conduction_band_in_HSE06_eV": 1.26}, {"transition": "(+4/+2)", "above_valence_band_eV": {"HSE06": 2.24, "PBE0": 2.63, "r2SCAN": 1.45}, "below_conduction_band_in_HSE06_eV": 0.36}], "levels_of_metastable_charges_between": [{"transition": "(+6/+5)", "above_valence_band_eV": {"HSE06": 1.45, "PBE0": 1.84, "r2SCAN": 0.59, "r2SCAN_in_the_large_cell": 0.53}, "below_conduction_band_in_HSE06_eV": 1.16}, {"transition": "(+5/+4)", "above_valence_band_eV": {"HSE06": 1.24, "PBE0": 1.6, "r2SCAN": 0.19, "r2SCAN_in_the_large_cell": 0.3}, "below_conduction_band_in_HSE06_eV": 1.36}, {"transition": "(+3/+2)", "above_valence_band_eV": {"HSE06": 1.51, "r2SCAN": 0.74}, "below_conduction_band_in_HSE06_eV": 1.1}], "levels_at_or_just_beyond_an_edge_in_HSE06": [{"transition": "(+2/-1)", "above_valence_band_eV": {"HSE06": 2.73, "PBE0": 3.11, "r2SCAN": 1.87}, "below_conduction_band_in_HSE06_eV": -0.13, "below_conduction_band_in_PBE0_eV": 0.19}]}, "Mo_In": {"stable_charges_in_HSE06": [3, 2, 1], "charge_transition_levels": [{"transition": "(+3/+2)", "above_valence_band_eV": {"HSE06": 1.62, "PBE0": 1.98, "r2SCAN": 1.06, "r2SCAN_in_the_large_cell": 1.08}, "below_conduction_band_in_HSE06_eV": 0.99}, {"transition": "(+2/+1)", "above_valence_band_eV": {"HSE06": 2.31, "PBE0": 2.69, "r2SCAN": 1.7, "r2SCAN_in_the_large_cell": 1.71}, "below_conduction_band_in_HSE06_eV": 0.29}]}}, "states": [{"method": "HSE06", "charge": 8, "stable_for_fermi_levels_eV": [0.0, 0.49], "net_spin_μB": 1, "structure": "One O lies between the sites, with 1 C at 1.28 Å, 2 In at 2.15 to 2.27 Å and 2 O at 2.20 Å. One C lies between the sites, with 3 O at 1.26 to 1.29 Å and 1 In at 2.57 Å. One Mo lies on a 6-fold site of In, with 5 O at 1.71 to 2.04 Å. A 4-fold site of O is empty, 1.18 Å from the O, 2.32 Å from the C and 2.39 Å from the Mo. A 4-fold site of O is empty, 1.79 Å from the O, 1.93 Å from the C and 4.78 Å from the Mo. The two empty sites are 2.83 Å apart. Of the host's other atoms, these have drawn apart: O–In from 2.21 to 3.20 Å and In–O from 2.23 to 3.27 Å. Its largest moments, in μB, are 0.81 on Mo.", "energy_eV": {"HSE06": 951.721}, "of_which_Kumagai_Oba_correction_eV": 8.816, "nearest_atoms": ["O 0.23 0.32 0.17", "C 1.06 -0.34 -0.54", "Mo -2.17 -1.28 -0.74", "O 1.43 0.12 -1.66", "O 1.64 -1.35 0.01", "O -2.43 0.40 -0.96", "O -3.21 -2.17 -2.07", "O -3.55 -1.84 0.51", "O -0.58 -1.81 -1.88", "O -1.00 -2.20 0.64", "In 0.43 2.30 -0.66", "In 0.11 -1.07 1.96", "In 3.53 1.90 2.05", "In -1.92 2.03 2.11", "In 3.62 -0.56 -0.66", "O -0.65 0.46 2.98", "O 4.48 0.43 0.83", "O 1.77 2.61 2.82", "O -0.65 3.20 0.77"], "next_state_found": {"method": "HSE06", "higher_by_eV": {"HSE06": 0.19}, "net_spin_μB": 1, "structure": "One C lies between the sites, with 3 O at 1.27 to 1.28 Å. One Mo lies on a 6-fold site of In, with 6 O at 1.73 to 2.56 Å. A 4-fold site of O is empty, 2.80 Å from the C and 4.64 Å from the Mo. Those two atoms are 3.20 Å apart. Of the host's other atoms, these have drawn apart: In–O from 2.23 to 2.95 Å and O–In from 2.21 to 3.29 Å. Its largest moments, in μB, are 0.79 on Mo."}}, {"method": "HSE06", "charge": 7, "stable_for_fermi_levels_eV": null, "net_spin_μB": 0, "structure": "One O lies between the sites, with 1 C at 1.26 Å, 2 O at 2.14 to 2.76 Å and 2 In at 2.24 to 2.29 Å. One Mo lies on a 6-fold site of In, with 6 O at 1.75 to 2.22 Å. One C lies between the sites, with 2 O at 1.26 to 1.29 Å and 1 In at 2.26 Å. A 4-fold site of O is empty, 1.02 Å from the O, 4.22 Å from the Mo and 2.05 Å from the C. A 4-fold site of O is empty, 2.60 Å from the O, 4.37 Å from the Mo and 2.19 Å from the C. The two empty sites are 3.30 Å apart.", "energy_eV": {"HSE06": 952.353}, "of_which_Kumagai_Oba_correction_eV": 6.784}, {"method": "HSE06", "charge": 6, "stable_for_fermi_levels_eV": [0.49, 1.2], "net_spin_μB": 1, "structure": "One Mo lies on a 6-fold site of In, with 6 O at 1.75 to 2.21 Å. One C lies between the sites, with 2 O at 1.26 to 1.29 Å and 1 In at 2.26 Å. A 4-fold site of O is empty, 4.35 Å from the Mo and 2.21 Å from the C. Those two atoms are 3.03 Å apart. Of the host's other atoms, these have drawn apart: In–O from 2.23 to 3.16 Å and O–In from 2.18 to 3.00 Å. Its largest moments, in μB, are 0.80 on Mo.", "energy_eV": {"HSE06": 952.707}, "of_which_Kumagai_Oba_correction_eV": 5.061, "nearest_atoms": ["Mo -2.35 0.45 0.01", "C 0.52 0.04 -0.86", "O 1.38 0.84 -1.35", "O -0.65 0.16 -1.39", "O -3.60 -0.07 1.12", "O -3.21 1.80 -0.99", "O -1.14 1.79 0.74", "O -3.14 -0.76 -1.43", "O -1.04 -0.81 1.22", "In 0.35 -2.04 -0.01", "In 3.20 1.11 -0.07", "In 0.25 0.71 2.15", "O 1.69 2.00 1.14", "In 2.74 -2.02 2.63", "O 1.43 -0.47 3.37", "In 0.37 0.75 -3.41", "O 1.44 -3.15 1.31", "O 4.01 -0.53 -0.97"], "next_state_found": {"method": "HSE06", "higher_by_eV": {"HSE06": 0.15}, "net_spin_μB": 1, "structure": "One O lies between the sites, with 1 C at 1.26 Å, 2 O at 2.17 to 2.68 Å and 3 In at 2.26 to 2.79 Å. One C lies between the sites, with 2 O at 1.26 to 1.30 Å and 1 In at 2.19 Å. One Mo lies on a 6-fold site of In, with 6 O at 1.75 to 2.24 Å. A 4-fold site of O is empty, 2.23 Å from the O, 1.75 Å from the C and 4.21 Å from the Mo. A 4-fold site of O is empty, 1.37 Å from the O, 2.59 Å from the C and 4.33 Å from the Mo. The two empty sites are 3.30 Å apart. Its largest moments, in μB, are 0.79 on Mo."}}, {"method": "HSE06", "charge": 5, "stable_for_fermi_levels_eV": null, "net_spin_μB": 0, "structure": "One C lies between the sites, with 2 O at 1.27 to 1.29 Å and 1 In at 2.25 Å. One Mo lies on a 6-fold site of In, with 5 O at 1.73 to 2.13 Å. A 4-fold site of O is empty, 2.19 Å from the C and 2.25 Å from the Mo. Those two atoms are 2.91 Å apart. Of the host's other atoms, these have drawn apart: In–O from 2.18 to 2.90 Å, In–O from 2.23 to 3.08 Å and In–O from 2.23 to 3.08 Å.", "energy_eV": {"HSE06": 954.27}, "of_which_Kumagai_Oba_correction_eV": 3.542}, {"method": "HSE06", "charge": 4, "stable_for_fermi_levels_eV": null, "net_spin_μB": 1, "structure": "One C lies between the sites, with 1 O at 1.24 Å, 1 Mo at 1.88 Å and 1 In at 2.57 Å. One O lies between the sites, with 1 C at 1.24 Å, 3 In at 2.21 to 2.84 Å and 1 O at 2.84 Å. One Mo lies on a 6-fold site of In, with 1 C at 1.88 Å and 5 O at 1.96 to 2.10 Å. A 4-fold site of O is empty, 2.25 Å from the C, 1.01 Å from the O and 3.97 Å from the Mo. A 4-fold site of O is empty, 1.07 Å from the C, 2.01 Å from the O and 2.17 Å from the Mo. The two empty sites are 2.96 Å apart. Its largest moments, in μB, are 0.41 on Mo, 0.24 on C and 0.14 on O.", "energy_eV": {"HSE06": 955.407}, "of_which_Kumagai_Oba_correction_eV": 2.306}, {"method": "HSE06", "charge": 3, "stable_for_fermi_levels_eV": [1.2, 1.91], "net_spin_μB": 0, "structure": "One C lies between the sites, with 1 O at 1.30 Å, 1 Mo at 1.79 Å and 1 In at 2.52 Å. One Mo lies on a 6-fold site of In, with 1 C at 1.79 Å and 5 O at 2.03 to 2.14 Å. A 4-fold site of O is empty, 1.06 Å from the C and 2.06 Å from the Mo. Those two atoms are 1.79 Å apart. Of the host's other atoms, these have drawn apart: In–O from 2.23 to 3.27 Å.", "energy_eV": {"HSE06": 956.295}, "of_which_Kumagai_Oba_correction_eV": 1.257, "nearest_atoms": ["C -0.61 0.16 0.30", "Mo 0.94 -0.72 0.33", "O -1.78 0.44 0.82", "O 2.20 0.10 -1.03", "O 1.95 0.55 1.63", "O -0.15 -1.75 1.78", "O 0.20 -2.15 -0.99", "O 2.38 -2.05 1.21", "In 1.16 1.80 -1.90", "In -1.14 -0.89 -2.30", "In -1.48 2.52 0.35", "O 0.08 0.61 -3.24", "O -0.23 3.26 -1.13"], "next_state_found": {"method": "HSE06", "higher_by_eV": {"HSE06": 0.15}, "net_spin_μB": 0, "structure": "One C lies 0.85 Å from a 4-fold site of O, with 1 O at 1.43 Å, 1 Mo at 1.85 Å and 2 In at 2.49 to 2.55 Å. One Mo lies on a 6-fold site of In, with 1 C at 1.85 Å and 5 O at 1.96 to 2.02 Å. Those two atoms are 1.85 Å apart. Of the host's other atoms, these have drawn apart: In–O from 2.23 to 2.99 Å."}}, {"method": "HSE06", "charge": 2, "stable_for_fermi_levels_eV": null, "net_spin_μB": 1, "structure": "One C lies 0.93 Å from a 4-fold site of O, with 1 O at 1.44 Å, 1 Mo at 1.86 Å and 2 In at 2.47 to 2.48 Å. One Mo lies on a 6-fold site of In, with 1 C at 1.86 Å and 5 O at 1.98 to 2.15 Å. Those two atoms are 1.86 Å apart. Of the host's other atoms, these have drawn apart: In–O from 2.23 to 2.93 Å. Its largest moments, in μB, are 0.93 on Mo and -0.11 on C.", "energy_eV": {"HSE06": 958.339}, "of_which_Kumagai_Oba_correction_eV": 0.605}, {"method": "HSE06", "charge": 1, "stable_for_fermi_levels_eV": [1.91, 2.6], "net_spin_μB": 0, "structure": "One C lies on a 4-fold site of O, with 1 Mo at 1.76 Å, 3 In at 2.31 to 2.43 Å and 5 O at 2.67 to 2.99 Å. One Mo lies on a 6-fold site of In, with 1 C at 1.76 Å and 5 O at 1.94 to 2.46 Å. Those two atoms are 1.76 Å apart.", "energy_eV": {"HSE06": 960.106}, "of_which_Kumagai_Oba_correction_eV": 0.159, "nearest_atoms": ["C 0.39 0.42 0.67", "Mo -0.39 -0.42 -0.67", "O -1.63 0.89 -1.39", "O -1.39 -1.58 0.58", "O 0.77 -1.85 -1.38", "O 0.95 0.69 -2.07", "In 2.10 -0.17 2.11", "In -0.45 2.04 2.10", "In 1.76 2.07 -0.49", "O -1.92 -1.74 -2.06", "O 3.25 1.08 0.65", "O 0.89 1.07 3.54", "O 0.97 3.37 1.09"], "next_state_found": {"method": "HSE06", "higher_by_eV": {"HSE06": 0.05}, "net_spin_μB": 0, "structure": "One C lies 0.42 Å from a 4-fold site of O, with 1 Mo at 1.77 Å, 3 In at 2.28 to 2.45 Å and 3 O at 2.66 to 2.88 Å. One Mo lies on a 6-fold site of In, with 1 C at 1.77 Å and 5 O at 1.94 to 2.25 Å. Those two atoms are 1.77 Å apart."}}, {"method": "HSE06", "charge": 0, "stable_for_fermi_levels_eV": null, "net_spin_μB": 1, "structure": "One C lies 0.32 Å from a 4-fold site of O, with 1 Mo at 1.79 Å, 3 In at 2.20 to 2.41 Å and 2 O at 2.76 to 2.77 Å. One Mo lies on a 6-fold site of In, with 1 C at 1.79 Å and 5 O at 2.03 to 2.30 Å. Those two atoms are 1.79 Å apart. Its largest moments, in μB, are 0.95 on Mo and -0.10 on C.", "energy_eV": {"HSE06": 962.987}, "of_which_Kumagai_Oba_correction_eV": 0}], "search": {"charges_tried": [-1, 0, 1, 2, 3, 4, 5, 6, 7, 8], "r2SCAN_relaxations_in_the_small_cell": 611, "r2SCAN_relaxations_in_the_main_cell": 69, "HSE06_relaxations": 46}, "host_crystal": {"lattice": "relaxed in r²SCAN", "primitive_cell_Å": ["5.0785 5.0785 5.0785", "5.0785 -5.0785 -5.0785", "-5.0785 5.0785 -5.0785"], "atoms_Å": ["In 0.0000 0.0000 0.0000", "In 0.0000 5.0785 0.0000", "In 0.0000 0.0000 -5.0785", "In 5.0785 0.0000 0.0000", "In -2.1945 5.0785 -2.5393", "In 7.2731 0.0000 -2.5393", "In 2.1945 0.0000 -2.5393", "In 2.8840 5.0785 -2.5393", "In 2.5393 2.8840 0.0000", "In 2.5393 2.1945 -5.0785", "In 7.6178 2.1945 0.0000", "In -2.5393 2.8840 -5.0785", "In 0.0000 2.5393 -7.2731", "In 5.0785 2.5393 2.1945", "In 5.0785 2.5393 -2.8840", "In 0.0000 2.5393 -2.1945", "O 0.9685 1.4232 -3.7361", "O 4.1100 3.6553 -1.3424", "O -0.9685 3.6553 -3.7361", "O 6.0471 1.4232 -1.3424", "O 0.9685 8.7339 -1.3424", "O 4.1100 -3.6553 -3.7361", "O -0.9685 6.5017 -1.3424", "O 6.0471 -1.4232 -3.7361", "O 1.3424 6.0471 -3.6553", "O 3.7361 -0.9685 -1.4232", "O 1.3424 4.1100 -1.4232", "O 3.7361 0.9685 -3.6553", "O 3.7361 6.0471 3.6553", "O 1.3424 -0.9685 -8.7339", "O 3.7361 4.1100 1.4232", "O 1.3424 0.9685 -6.5017", "O 1.4232 6.4210 0.9685", "O 3.6553 -1.3424 -6.0471", "O 3.6553 6.4210 -0.9685", "O 1.4232 -1.3424 -4.1100", "O 3.6553 3.7361 -4.1100", "O 1.4232 1.3424 -0.9685", "O 1.4232 3.7361 -6.0471", "O 3.6553 1.3424 0.9685"], "static_permittivity_in_r2SCAN_xx_yy_zz": [10.5, 10.5, 10.5], "supercells": {"small": {"atoms": 80, "nearest_image_Å": 10.2}, "main": {"atoms": 160, "nearest_image_Å": 14.4, "matrix": [[-1, 1, 0], [-1, -1, -2], [-1, -2, -1]], "k_point": [-0.02, 0.52, -0.25]}, "large": {"atoms": 320, "nearest_image_Å": 17.6}}}, "notes_on_the_results": {"notes_with_values_in_HSE06_unless_they_name_another_method": ["C_O–Mo_In(+8) has more of the host's atoms off their sites than at +1, so its further carriers may be held by the rearranged host as much as by the defect.", "C_O–Mo_In(+8) has a charge correction of 8.8 eV, so its energy is less sure.", "C_O–Mo_In(+8) fits a point charge poorly, so its correction may be off by 0.4 eV, by a rough estimate.", "C_O–Mo_In(+6) has rearranged so that its parts' sites are 4.17 Å apart, against 2.14 Å for the nearest such sites, so its binding and levels aren't those of a plain pair on nearest sites. One on neighbouring sites was 0.02 eV higher.", "C_O–Mo_In(+6) moves, in r²SCAN, by -0.26 eV in the large cell, so its energy isn't converged with the size.", "C_O–Mo_In(+6) has a charge correction of 5.1 eV, so its energy is less sure.", "C_O–Mo_In(+6) fits a point charge poorly, so its correction may be off by 0.2 eV, by a rough estimate.", "C_O–Mo_In(+6) has a state in which atoms of the host have joined or left their sites, which isn't counted, whether the host or a guest holds the further holes. It would lie under the less positive charges for a Fermi level below 1.26 eV. The state that is given lies 0.19 eV above it.", "C_O–Mo_In(+8) has a state in which atoms of the host have joined or left their sites, which isn't counted, whether the host or a guest holds the further holes. It would lie under the less positive charges for a Fermi level below 0.68 eV. The state that is given lies 0.37 eV above it.", "C_O(+6) moves, in r²SCAN, by -0.20 eV in the large cell, so its energy isn't converged with the size.", "C_O(+6) has a charge correction of 5.0 eV, so its energy is less sure.", "C_O(+6) fits a point charge poorly, so its correction may be off by 0.3 eV, by a rough estimate.", "C_O(+5) moves, in r²SCAN, by -0.27 eV in the large cell, so its energy isn't converged with the size.", "C_O(+5) has a charge correction of 3.6 eV, so its energy is less sure.", "C_O(+5) fits a point charge poorly, so its correction may be off by 0.2 eV, by a rough estimate.", "C_O(+4) has a state in which atoms of the host have joined or left their sites, which isn't counted, whether the host or a guest holds the further holes. It would lie under the less positive charges for a Fermi level below 2.35 eV. The state that is given lies 0.23 eV above it.", "The search of C_O–Mo_In went no further than +8, its own limit, though its parts alone reach +9 in all, so near the valence band a level may be missing and the binding too weak.", "In HSE06 the host traps a hole by itself, 0.11 eV from the band's edge, so a further one that a defect holds no more than 0.05 eV deeper isn't counted."]}, "run_times": ["search of many r²SCAN relaxations, four at a time, in the small cell, 14 runs (80 atoms): 788 to 2,045 s each on 16 vCPUs (AMD EPYC).", "r²SCAN relaxation, in the main cell, 78 runs: 64 to 304 s each on 8 vCPUs (AMD EPYC, Intel Xeon).", "HSE06 band edges, in the primitive cell (40 atoms): 15 s on 32 vCPUs (AMD EPYC).", "r²SCAN band edges, in the primitive cell, 2 runs (40 atoms): 7 to 12 s each on 32 vCPUs (AMD EPYC).", "HSE06 relaxation, in the main cell, 47 runs: 6 to 25 s each on one H100.", "r²SCAN relaxation, in the large cell: 54 s on 32 vCPUs (AMD EPYC).", "r²SCAN relaxation, in the large cell, 4 runs: 7 to 15 s each on one H100.", "PBE0 relaxation, in the main cell, 5 runs: 7 to 10 s each on one H100.", "PBE0 band edges, in the primitive cell (40 atoms): 12 s on 32 vCPUs (AMD EPYC)."]}